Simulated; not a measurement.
{"series": "Monolayers with Ti on the site of a cation beside H as an adatom", "what_changes": "the host", "about": "These values are gathered from the members' own records, and the series may have further members that aren't given here. A pair of members is compared in the methods that have both. The methods disagree on it if two put it in opposite orders, each by more than any stated margin, and it's otherwise too close to tell if one is within that margin. Signs are counted likewise. A percentage is null where the mean size is within the margin. Agreement between methods doesn't show that they're right.", "quantities": [{"quantity": "the neutral defect's formation energy, with every element from its own phase, in eV", "methods_and_checks": ["Plane-wave DFT, of single defects or pairs in free-standing monolayers, in cells of 72 to 252 sites at Γ, with no spin–orbit coupling. Each charge's lowest shape and spin was searched for, and charged cells are corrected to a lone defect. HSE06, r²SCAN+rVV10 and rev-vdW-DF2 are relaxed on their own lattices. The screened hybrid, whose exact exchange follows the sheet's screening, is a single point on HSE06's structure. X_Y is X on a site of Y, v a vacancy, ad an adatom and i an interstitial. The levels missed their lab check, by about 15% of the gap against 12 that were measured on substrates, and ordered those no better than chance. HSE06's type of doping was right in 24 of 26 cases. No formation energy was checked against a measurement."], "members": [{"member": "Ti_Mo–H_ad in MoS₂", "note": "At the charge 0 the same atoms were 0.1 eV lower as another defect, in HSE06, which isn't counted.", "HSE06": 0.02, "r²SCAN+rVV10": -0.11, "rev-vdW-DF2": 0.12}, {"member": "Ti_W–H_ad in WS₂", "note": "At the charge 0 the same atoms were 0.3 eV lower as another defect, in HSE06, which isn't counted.", "HSE06": -0.04, "r²SCAN+rVV10": -0.2, "rev-vdW-DF2": 0.03}, {"member": "Ti_W–H_ad in WSe₂", "note": "At the charge 0 the same atoms were 0.9 eV lower as another defect, in HSE06, which isn't counted.", "HSE06": -0.15, "r²SCAN+rVV10": -0.34, "rev-vdW-DF2": -0.17}, {"member": "Ti_Mo–H_ad in MoSe₂", "note": "At the charge 0 the same atoms were 0.7 eV lower as another defect, in HSE06, which isn't counted.", "HSE06": 0.15, "r²SCAN+rVV10": 0.04, "rev-vdW-DF2": 0.19}, {"member": "Ti_Mo–H_ad in MoTe₂", "note": "At the charge 0 the same atoms were 0.9 eV lower as another defect, in HSE06, which isn't counted.", "HSE06": -0.03, "r²SCAN+rVV10": -0.14, "rev-vdW-DF2": 0.0}], "agreement": {"margin": 0.1, "all methods": {"on_each_member's_sign": {"agree": 1, "disagree": 1, "too_close_to_tell": 3}, "on_each_pair's_order": {"agree": 6, "disagree": 0, "too_close_to_tell": 4}}, "r²SCAN+rVV10 against HSE06": {"on_each_member's_sign": {"agree": 1, "disagree": 0, "too_close_to_tell": 4}, "on_each_pair's_order": {"agree": 7, "disagree": 0, "too_close_to_tell": 3}, "mean_difference": -0.14, "mean_absolute_difference_as_percent_of_the_mean_size": null, "mean_absolute_difference_in_changes_between_members_as_percent_of_their_mean_size": 31.8}, "rev-vdW-DF2 against HSE06": {"on_each_member's_sign": {"agree": 2, "disagree": 0, "too_close_to_tell": 3}, "on_each_pair's_order": {"agree": 6, "disagree": 0, "too_close_to_tell": 4}, "mean_difference": 0.044, "mean_absolute_difference_as_percent_of_the_mean_size": null, "mean_absolute_difference_in_changes_between_members_as_percent_of_their_mean_size": 42.4}}}, {"quantity": "the (+1/0) level, in eV above the middle of each method's own gap", "methods_and_checks": ["Plane-wave DFT, of single defects or pairs in free-standing monolayers, in cells of 72 to 252 sites at Γ, with no spin–orbit coupling. Each charge's lowest shape and spin was searched for, and charged cells are corrected to a lone defect. HSE06, r²SCAN+rVV10 and rev-vdW-DF2 are relaxed on their own lattices. The screened hybrid, whose exact exchange follows the sheet's screening, is a single point on HSE06's structure. X_Y is X on a site of Y, v a vacancy, ad an adatom and i an interstitial. The levels missed their lab check, by about 15% of the gap against 12 that were measured on substrates, and ordered those no better than chance. HSE06's type of doping was right in 24 of 26 cases. No formation energy was checked against a measurement."], "members": [{"member": "Ti_Mo–H_ad in MoS₂", "note": "HSE06's gap is 2.22 eV. At the charge 0 the same atoms were 0.1 eV lower as another defect, in HSE06, which isn't counted.", "HSE06": -1.11, "screened hybrid": -1.08, "r²SCAN+rVV10": -1.06, "rev-vdW-DF2": -1.06}, {"member": "Ti_W–H_ad in WS₂", "note": "HSE06's gap is 2.36 eV. The defect overlaps its images, so this value depends on the cell's size. In r²SCAN+rVV10 it moves by -0.13 eV from Γ to the zone's boundary. At the charge +1 the same atoms were 0.4 eV lower as another defect, in r²SCAN+rVV10's rough search, which isn't counted. At the charge 0 the same atoms were 0.3 eV lower as another defect, in HSE06, which isn't counted.", "HSE06": -1.26, "screened hybrid": -1.23, "r²SCAN+rVV10": -1.16, "rev-vdW-DF2": -1.16}, {"member": "Ti_W–H_ad in WSe₂", "note": "HSE06's gap is 2.08 eV. The defect overlaps its images, so this value depends on the cell's size. In r²SCAN+rVV10 it moves by -0.18 eV from Γ to the zone's boundary. At the charge +1 the same atoms were 1.0 eV lower as another defect, in r²SCAN+rVV10's rough search, which isn't counted. At the charge 0 the same atoms were 0.9 eV lower as another defect, in HSE06, which isn't counted.", "HSE06": -1.21, "screened hybrid": -1.16, "r²SCAN+rVV10": -1.06, "rev-vdW-DF2": -1.01}, {"member": "Ti_Mo–H_ad in MoSe₂", "note": "HSE06's gap is 1.98 eV. At the charge +1, r²SCAN+rVV10 has another shape or spin than HSE06, and rev-vdW-DF2 starts from that. At the charge +1 the same atoms were 0.9 eV lower as another defect, in r²SCAN+rVV10's rough search, which isn't counted. At the charge 0 the same atoms were 0.7 eV lower as another defect, in HSE06, which isn't counted.", "HSE06": -1.06, "screened hybrid": -1.06, "r²SCAN+rVV10": -0.99, "rev-vdW-DF2": -0.96}, {"member": "Ti_Mo–H_ad in MoTe₂", "note": "HSE06's gap is 1.57 eV. At the charge 0 the same atoms were 0.9 eV lower as another defect, in HSE06, which isn't counted.", "HSE06": -0.85, "screened hybrid": -0.78, "r²SCAN+rVV10": -0.74, "rev-vdW-DF2": -0.72}], "agreement": {"margin": 0.1, "all methods": {"on_each_member's_sign": {"agree": 5, "disagree": 0}, "on_each_pair's_order": {"agree": 5, "disagree": 0, "too_close_to_tell": 5}}, "screened hybrid against HSE06": {"on_each_member's_sign": {"agree": 5, "disagree": 0}, "on_each_pair's_order": {"agree": 6, "disagree": 0, "too_close_to_tell": 4}, "mean_difference": 0.036, "mean_absolute_difference_as_percent_of_the_mean_size": 3.3, "mean_absolute_difference_in_changes_between_members_as_percent_of_their_mean_size": 16.5}, "r²SCAN+rVV10 against HSE06": {"on_each_member's_sign": {"agree": 5, "disagree": 0}, "on_each_pair's_order": {"agree": 5, "disagree": 0, "too_close_to_tell": 5}, "mean_difference": 0.096, "mean_absolute_difference_as_percent_of_the_mean_size": 8.7, "mean_absolute_difference_in_changes_between_members_as_percent_of_their_mean_size": 24.7}, "rev-vdW-DF2 against HSE06": {"on_each_member's_sign": {"agree": 5, "disagree": 0}, "on_each_pair's_order": {"agree": 5, "disagree": 0, "too_close_to_tell": 5}, "mean_difference": 0.116, "mean_absolute_difference_as_percent_of_the_mean_size": 10.6, "mean_absolute_difference_in_changes_between_members_as_percent_of_their_mean_size": 34.0}}}, {"quantity": "the (0/-1) level, in eV above the middle of each method's own gap", "methods_and_checks": ["Plane-wave DFT, of single defects or pairs in free-standing monolayers, in cells of 72 to 252 sites at Γ, with no spin–orbit coupling. Each charge's lowest shape and spin was searched for, and charged cells are corrected to a lone defect. HSE06, r²SCAN+rVV10 and rev-vdW-DF2 are relaxed on their own lattices. The screened hybrid, whose exact exchange follows the sheet's screening, is a single point on HSE06's structure. X_Y is X on a site of Y, v a vacancy, ad an adatom and i an interstitial. The levels missed their lab check, by about 15% of the gap against 12 that were measured on substrates, and ordered those no better than chance. HSE06's type of doping was right in 24 of 26 cases. No formation energy was checked against a measurement."], "members": [{"member": "Ti_Mo–H_ad in MoS₂", "note": "HSE06's gap is 2.22 eV. At the charge 0 the same atoms were 0.1 eV lower as another defect, in HSE06, which isn't counted.", "HSE06": -0.21, "screened hybrid": -0.18, "r²SCAN+rVV10": -0.14, "rev-vdW-DF2": -0.18}, {"member": "Ti_W–H_ad in WS₂", "note": "HSE06's gap is 2.36 eV. At the charge 0 the same atoms were 0.3 eV lower as another defect, in HSE06, which isn't counted. At the charge -1 the same atoms were 0.4 eV lower as another defect, in r²SCAN+rVV10's rough search, which isn't counted.", "HSE06": -0.31, "screened hybrid": -0.29, "r²SCAN+rVV10": -0.24, "rev-vdW-DF2": -0.28}, {"member": "Ti_W–H_ad in WSe₂", "note": "HSE06's gap is 2.08 eV. At the charge 0 the same atoms were 0.9 eV lower as another defect, in HSE06, which isn't counted. At the charge -1 the same atoms were 0.8 eV lower as another defect, in r²SCAN+rVV10's rough search, which isn't counted.", "HSE06": -0.35, "screened hybrid": -0.33, "r²SCAN+rVV10": -0.29, "rev-vdW-DF2": -0.28}, {"member": "Ti_Mo–H_ad in MoSe₂", "note": "HSE06's gap is 1.98 eV. At the charge 0 the same atoms were 0.7 eV lower as another defect, in HSE06, which isn't counted. At the charge -1 the same atoms were 0.7 eV lower as another defect, in r²SCAN+rVV10's rough search, which isn't counted.", "HSE06": -0.25, "screened hybrid": -0.23, "r²SCAN+rVV10": -0.21, "rev-vdW-DF2": -0.23}, {"member": "Ti_Mo–H_ad in MoTe₂", "note": "HSE06's gap is 1.57 eV. At the charge 0 the same atoms were 0.9 eV lower as another defect, in HSE06, which isn't counted. At the charge -1 the same atoms were 0.9 eV lower as another defect, in r²SCAN+rVV10's rough search, which isn't counted.", "HSE06": -0.14, "screened hybrid": -0.12, "r²SCAN+rVV10": -0.12, "rev-vdW-DF2": -0.12}], "agreement": {"margin": 0.1, "all methods": {"on_each_member's_sign": {"agree": 5, "disagree": 0}, "on_each_pair's_order": {"agree": 2, "disagree": 0, "too_close_to_tell": 8}}, "screened hybrid against HSE06": {"on_each_member's_sign": {"agree": 5, "disagree": 0}, "on_each_pair's_order": {"agree": 4, "disagree": 0, "too_close_to_tell": 6}, "mean_difference": 0.022, "mean_absolute_difference_as_percent_of_the_mean_size": 8.7, "mean_absolute_difference_in_changes_between_members_as_percent_of_their_mean_size": 3.8}, "r²SCAN+rVV10 against HSE06": {"on_each_member's_sign": {"agree": 5, "disagree": 0}, "on_each_pair's_order": {"agree": 3, "disagree": 0, "too_close_to_tell": 7}, "mean_difference": 0.052, "mean_absolute_difference_as_percent_of_the_mean_size": 20.6, "mean_absolute_difference_in_changes_between_members_as_percent_of_their_mean_size": 25.0}, "rev-vdW-DF2 against HSE06": {"on_each_member's_sign": {"agree": 5, "disagree": 0}, "on_each_pair's_order": {"agree": 3, "disagree": 0, "too_close_to_tell": 7}, "mean_difference": 0.034, "mean_absolute_difference_as_percent_of_the_mean_size": 13.5, "mean_absolute_difference_in_changes_between_members_as_percent_of_their_mean_size": 21.2}}}]}